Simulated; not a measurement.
{"material": "amorphous Mo₇₇Co₂₃", "nominal_atomic_percent": {"Co": 23.0, "Mo": 77.0}, "how_its_cells_were_made": "The learned potential PET-OMat-S 1.0 cooled 6 melts of about 100 atoms (starting temperature 2000 to 2200 K) at 16 to 47 K/ps, with its pressure corrected to DFT's, to 45% of their starting temperature, and then to 300 K in a few ps. VASP, in r²SCAN at one k-point, with collinear spin from a ferromagnetic start, then relaxed each glass's atoms and volume at 0 K. So fast a quench leaves more disorder than a real glass has, and the composition may really crystallise or unmix.", "cell": "Number 1 of 6. One cell's values scatter about the glass's.", "atoms_in_the_cell": {"Co": 22, "Mo": 75}, "structure": {"method": "A learned potential's quench, relaxed in r²SCAN by VASP.", "cubic_cell_side_angstrom": 11.274, "positions_angstrom": {"Co": [[4.17, 5.78, 10.96], [8.0, 2.26, 9.71], [2.96, 7.29, 9.49], [10.37, 9.38, 9.54], [2.39, 4.12, 6.45], [0.86, 2.48, 7.89], [1.81, 1.23, 10.03], [6.72, 8.39, 3.53], [11.15, 0.94, 5.83], [6.72, 1.65, 5.89], [10.41, 4.85, 10.25], [3.1, 11.19, 8.34], [8.42, 9.29, 5.01], [8.38, 3.56, 2.33], [10.63, 7.27, 6.85], [3.78, 8.85, 5.1], [8.76, 0.47, 4.97], [11.23, 11.16, 10.89], [9.21, 9.78, 0.4], [10.47, 7.65, 4.6], [6.53, 6.3, 11.22], [1.34, 3.73, 10.13]], "Mo": [[4.75, 8.86, 10.96], [4.38, 8.85, 2.68], [10.2, 7.04, 9.16], [5.79, 1.47, 8.82], [8.2, 4.14, 0.01], [7.23, 1.65, 3.1], [9.54, 8.29, 2.56], [2.63, 7.69, 0.94], [3.5, 11.04, 3.84], [9.17, 1.35, 0.77], [6.84, 4.28, 4.55], [0.2, 8.65, 0.46], [1.09, 1.97, 0.99], [0.42, 0.03, 8.34], [3.69, 2.16, 1.95], [3.67, 8.91, 7.67], [3.69, 2.99, 10.84], [1.4, 8.2, 5.74], [9.24, 5.42, 6.45], [1.29, 3.8, 3.34], [5.9, 10.04, 8.77], [6.32, 2.13, 0.46], [7.4, 3.44, 7.49], [8.87, 2.93, 5.26], [6.99, 11.0, 11.16], [1.81, 10.58, 6.08], [4.66, 0.15, 6.42], [5.45, 7.15, 8.93], [6.25, 10.69, 4.49], [10.22, 1.92, 3.25], [1.53, 9.13, 3.24], [2.55, 1.78, 5.85], [2.51, 4.73, 1.33], [5.32, 6.43, 4.5], [0.41, 6.53, 2.37], [4.91, 2.07, 4.16], [7.62, 5.97, 2.35], [2.49, 10.69, 1.26], [9.28, 6.71, 0.43], [10.81, 4.05, 1.23], [5.36, 11.14, 1.84], [8.8, 11.15, 9.35], [1.06, 6.16, 10.82], [4.9, 6.56, 1.92], [4.91, 3.5, 6.58], [7.72, 8.44, 10.06], [5.83, 4.22, 9.63], [0.09, 3.37, 5.68], [10.95, 10.85, 1.97], [10.2, 9.76, 6.87], [1.34, 0.99, 3.63], [2.69, 6.69, 3.62], [0.89, 5.77, 5.22], [1.14, 8.36, 8.32], [9.3, 1.39, 7.41], [6.32, 5.79, 6.94], [10.65, 10.26, 4.39], [3.33, 2.37, 8.33], [0.89, 5.37, 8.01], [9.86, 5.06, 3.66], [8.0, 5.71, 9.18], [8.27, 10.61, 2.68], [3.41, 5.01, 8.71], [5.61, 4.13, 1.72], [5.95, 8.5, 6.21], [3.71, 4.39, 4.13], [7.48, 10.76, 6.94], [6.96, 8.54, 1.18], [4.19, 0.37, 10.67], [2.05, 9.76, 10.18], [8.06, 6.93, 4.9], [3.48, 6.49, 6.57], [10.58, 2.19, 10.1], [8.11, 8.01, 7.56], [9.91, 3.82, 8.18]]}}, "density": {"method": "The volume that VASP's r²SCAN gave after the learned potential's quench.", "known_error": "Against 31 measured amorphous metals it was 3% high on average, and its root-mean-square error in a change was 9%.", "g_per_cm3": 9.84}}